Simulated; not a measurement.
{"formula": "TiAu3Zn2", "space_group": "P4/mmm", "property": "relaxed structure and formation energy", "method": {"name": "r²SCAN", "program": "our DFT code", "known_error": "On alloys and other crystals with few anions or none in our tests, it missed measured formation enthalpies by 0.05 eV per atom and volumes by 1.5% on average. Its competing phases and elements may have used any of our builds. Put on one zero, their energies agreed within 0.13 meV per atom in nine of ten, but about one magnetic run in fifty ended in another state."}, "notes": ["A learned potential took the relaxation's first steps, and DFT finished it. No distortion of lower symmetry was looked for, except any that an order of spins or orbitals brings, so the crystal may be unstable against one.", "The values with spin–orbit coupling rest on a further run, with no atom moved and the spins started along c. All the others leave it out. In our tests on six compounds, our DFT code and VASP differed by 0.01 eV per atom on average in the coupling's effect on the formation energy.", "The hull is built from a list of measured and predicted phases of these elements, in the same method. Most of those were relaxed by a learned potential and then loosely by DFT, which in a few left the potential's cell as it was.", "In our tests the cohesive energies of 22 transition metals missed by 0.4 eV per atom on average, and a compound carries its elements' errors in proportion.", "The states at the Fermi level are averaged over about 0.1 eV.", "A label such as Au1 counts that element's sites, in the structure's order.", "The formation energy is relative to ω-Ti (lower in r²SCAN than its usual form), fcc Au and hcp Zn.", "Our list of phases has no other structure of this formula, so none was compared.", "r²SCAN can give a metal moments that are too large, or that the real one lacks, and can choose the wrong order."], "caution": "Some of these results are doubtful; see the notes after them.", "values": {"formation_energy_eV_per_atom": -0.325, "energy_above_hull_meV_per_atom": 18, "cohesive_energy_eV_per_atom": 3.31, "band_gap_eV": 0.0, "states_at_fermi_level_per_eV_per_atom": 0.44, "unenhanced_sommerfeld_coefficient_mJ_per_K2_per_mol_of_atoms": 1.03, "density_g_per_cm3": 13.23, "volume_Å3_per_atom": 16.09, "magnetic_order": "antiferromagnetic", "kind_of_order_is_decided_in_this_method": false, "net_moment_μB_per_formula_unit": 0.0, "formation_energy_with_spin_orbit_eV_per_atom": -0.341, "band_gap_with_spin_orbit_eV": 0.0, "states_at_fermi_level_with_spin_orbit_per_eV_per_atom": 0.44, "dimensions_of_bonding": 3, "is_polar": false, "nearest_neighbours_Å": {"Au–Zn": 2.73, "Ti–Au": 2.82}, "neighbours": {"Ti": "8 Au at 2.82 Å and 4 Ti at 3.07 Å", "Au1": "8 Zn at 2.74 Å and 4 Au at 3.07 Å", "Au2": "4 Zn at 2.73 Å, 4 Ti at 2.82 Å and 4 Au at 3.07 Å", "Zn": "8 Au (4 at 2.73 and 4 at 2.74 Å) and 4 Zn at 3.07 Å"}, "shortest_distances_of_other_pairs_Å": {"Ti–Zn": 3.46}, "lowest_mixture_of_other_formulas": [{"formula": "TiAu2", "space_group": "Cmcm", "share_of_atoms": 0.5, "formation_energy_eV_per_atom": -0.489, "structure_is_from": "our own calculations"}, {"formula": "AuZn3", "space_group": "Pm-3n", "share_of_atoms": 0.333, "formation_energy_eV_per_atom": -0.18, "structure_is_from": "the Materials Project"}, {"formula": "AuZn", "space_group": "P2_13", "share_of_atoms": 0.167, "formation_energy_eV_per_atom": -0.232, "structure_is_by_analogy": true}], "energy_above_that_mixture_meV_per_atom": 18}, "structure": {"cell": {"a": 3.068, "c": 10.262}, "sites": [["Ti", "1a", 0, 0, 0], ["Au", "1d", 0.5, 0.5, 0.5], ["Au", "2h", 0.5, 0.5, 0.1759], ["Zn", "2g", 0, 0, 0.3377]], "relaxed_in": "r²SCAN", "before_relaxation": {"source": "a calculated one from the Alexandria database", "space_group": "P4/mmm", "cell": {"a": 3.148, "c": 10.072}, "sites": [["Ti", "1a", 0, 0, 0], ["Au", "1d", 0.5, 0.5, 0.5], ["Au", "2h", 0.5, 0.5, 0.1731], ["Zn", "2g", 0, 0, 0.3363]]}}, "notes_on_the_results": {"notes": ["The AuZn in the mixture lies 10 meV per atom below a measured form, which is in space group Pm-3m (COD 1510322).", "The magnetic order is undecided, since the lowest states are too close to rank with confidence."]}, "run_times": {"relaxation_and_ground_state": ["The learned potential PET-MAD, first guess at the structure, which DFT may not use (6 atoms): 15 s on 4 vCPUs (AMD EPYC).", "Our DFT code, r²SCAN single point, 11 runs: from 8 s (6 atoms, 486 k-points, light settings) to 35 s (12 atoms, 256 k-points, spin-polarised, light settings) on 4 vCPUs (AMD EPYC), summing to 3.2 min.", "Our DFT code, r²SCAN single point, 6 runs (spin-polarised): from 14 s (12 atoms, 256 k-points, light settings) to 31 s (24 atoms, 128 k-points, light settings) on 16 vCPUs (AMD EPYC), summing to 2.0 min.", "Our DFT code, r²SCAN relaxation, 4 runs (spin-polarised): from 12 s (6 atoms, 392 k-points, 8 steps) to 30 s (12 atoms, 512 k-points, 5 steps) on 16 vCPUs (AMD EPYC), summing to 75 s.", "Our DFT code, r²SCAN single point with band energies (12 atoms, 512 k-points, bands at 147 k-points, spin-polarised): 31 s on 16 vCPUs (AMD EPYC).", "Our DFT code, r²SCAN single point with density of states (12 atoms, 98 k-points, 784-point k-mesh for the density of states, spin-polarised): 14 s on 16 vCPUs (AMD EPYC).", "Our DFT code, r²SCAN+SOC single point with density of states (12 atoms, 98 k-points, 784-point k-mesh for the density of states): 41 s on 16 vCPUs (AMD EPYC).", "Together these used 89 vCPU-minutes."]}}